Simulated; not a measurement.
{"material": "P6/mmm LaGa₂(10-11) on Pm-3m BaNbO₃(110)", "family": "joints between two conductors", "design": {"substrate": "BaNbO3", "film": "LaGa2", "fit": 1}, "method": "One abrupt interface between two stoichiometric slabs in vacuum, at 0 K, with the film strained to the substrate. Indices are on the axes of each space group's standard setting. Each crystal was relaxed beforehand in r²SCAN+rVV10 in VASP. The learned potential PET-MAD ranked its faces and endings, and with D3 chose the arrangement, and but for magnetic metals and some other magnets set the film's thinning and inner displacements and each slab's far face, which DFT holds as they are. r²SCAN+rVV10 in our DFT code (PAW, 480 eV, dipole correction) relaxed up to 6 Å on each side of the interface, and the same atoms of each slab alone, for up to three pairs of endings. The values are those of the pair with the highest work of separation less the cost of its two cuts, which is the potential's less what the bare slabs gain in DFT.", "check_against_measurements": {"summary": "The works were compared with published values for 30 pairs. The 6 pairs of solid elements, whose values rest on estimated surface energies, were 0.27 J/m² off (root mean square), but the 24 of a metal on a carbide, nitride or boride, mostly measured as liquid drops and then raised by 28% (the median by which the solid metals' calculated surface energies exceed their liquids' measured surface tensions), were 1.3 J/m² too high on average, and their differences hardly beat predicting none (1.15 against 1.26 J/m²). The work functions of 41 faces, nearly all of elements, were 0.31 eV off, and 0.11 eV too low on average. Works between other compounds, and the distance, are unchecked. About a fifth of the library was added after this comparison: most of its magnets, ordered alloys and semimetals, every crystal of over 24 atoms, and those with Pr, Nd or a noble gas.", "properties": {"work of separation": {"bar": "missed, with an error in a change of 1.18 J/m², against a bar of 0.45 and 1.44 for predicting no change", "least_change_taken_as_resolved": "1.45 J/m²"}, "contact potential": {"bar": "missed, with an error in a change of 0.41 eV, against a bar of 0.30 and 0.82 for predicting no change", "least_change_taken_as_resolved": "0.45 eV"}}}, "warnings": ["BaNbO₃ is taken to have no magnetic order, and so has no spin here, whether or not r²SCAN would give it a moment.", "Nothing tests how far the two crystals would react in time, or whether this interface could be grown. Other faces, endings or oxygen contents can give very different values."], "substrate": {"formula": "BaNbO3", "space_group": "Pm-3m", "lattice_lengths_A": [4.087, 4.087, 4.087], "face": "(110)", "cells_in_the_ending": 1, "outer_planes_before_relaxing": "O, BaNbO at 1.4 Å, O₂ at 2.9 Å (the cut goes through a plane of O₂, and leaves it partly filled, with O)", "on_the_relaxed_bare_face": "each element's outermost atom lies at a depth of 0.0 Å for O, 1.1 Å for Ba and 1.2 Å for Nb", "bare_work_function_eV": 3.05}, "film": {"formula": "LaGa2", "space_group": "P6/mmm", "lattice_lengths_A": [4.283, 4.283, 4.457], "face": "(10-11)", "cells_in_the_ending": 1, "outer_planes_before_relaxing": "Ga, La at 0.5 Å, Ga at 1.0 Å, Ga at 2.9 Å", "on_the_relaxed_bare_face": "each element's outermost atom lies at a depth of 0.0 Å for Ga and 0.3 Å for La", "note": "The lattice lengths are the unstrained crystal's, and the bare levels the strained film's.", "bare_work_function_eV": 3.65}, "fit": "2 cells of LaGa₂(10-11) on 2 of BaNbO₃(110), with [1-210] along [001], in 47.2 Å² and 70 atoms; the film is strained by −0.3% and −4.6% in the plane and +2.0% along its normal", "values": {"work_of_separation_J_per_m2": 1.64, "shortest_distance_across_A": 2.29, "contact_potential_eV": 0.6}, "standard_errors": {}, "definitions": {"work_of_separation_J_per_m2": "The energy to part the interface into two relaxed slabs, with the film still strained.", "shortest_distance_across_A": "The shortest distance between an atom of the substrate and one of the film.", "contact_potential_eV": "The film's work function less the substrate's, on the bare faces that join."}, "search": ["the learned potential PET-MAD, with D3's dispersion, relaxed 32 placings, and has a work of separation of 1.76 J/m² for this one", "BaNbO₃ ends, before relaxing and in one cell of its face, in O, BaNbO at 1.4 Å, O₂ at 2.9 Å (the cut goes through a plane of O₂, and leaves it partly filled, with O)", "LaGa₂ ends, before relaxing and in one cell of its face, in Ga, La at 0.5 Å, Ga at 1.0 Å, Ga at 2.9 Å"], "other_endings": [], "bonding": "shortest distance across 2.29 Å (La–O, the film's atom first); contacts within 1.17 times their covalent radii and 0.7 Å of both atoms' shortest: La–O 8.5 per nm² at 2.29–2.96 Å, Ga–Nb 2.1 per nm² at 2.85 Å, Ga–Ba 8.5 per nm² at 3.41–3.72 Å", "structure": {"cell_A": [[4.087, 0.0, 0.0], [0.0, 11.56, 0.0], [0.0, 0.0, 38.4]], "symbols": "O Ba Nb O O O Ba Nb O O O Ba Nb O O O Ba Nb O O O Ba Nb O O O Ba Nb O O O Ba Nb O O O Ba Nb O O Ga La Ga Ga La Ga Ga La Ga Ga La Ga Ga La Ga Ga La Ga Ga La Ga Ga La Ga Ga La Ga Ga La Ga", "substrate_atoms": 40, "positions_from_the_learned_potential_A": [[2.04, 1.56, 6.73], [4.09, 2.95, 7.81], [2.04, 0.18, 7.93], [0.0, 11.55, 7.97], [2.04, 4.27, 9.34], [2.04, 1.36, 9.5], [4.08, 11.53, 10.82], [2.04, 2.89, 10.83], [0.0, 2.89, 10.83], [2.04, 1.44, 12.29], [2.04, 4.34, 12.29], [4.08, 2.86, 13.8], [2.04, 0.02, 13.75], [4.09, 0.03, 13.74], [2.04, 4.29, 15.14], [2.04, 1.42, 15.3], [4.08, 11.54, 16.78], [2.04, 2.92, 16.79], [4.08, 2.91, 16.77], [2.03, 4.48, 17.94], [2.04, 7.34, 6.73], [4.09, 8.73, 7.81], [2.04, 5.96, 7.93], [0.0, 5.77, 7.97], [2.04, 10.05, 9.34], [2.04, 7.14, 9.5], [4.08, 5.75, 10.82], [2.04, 8.67, 10.83], [0.0, 8.67, 10.83], [2.04, 7.22, 12.29], [2.04, 10.12, 12.29], [0.0, 8.66, 13.67], [2.04, 5.75, 13.73], [0.0, 5.76, 13.72], [2.05, 10.05, 15.06], [2.04, 7.15, 15.19], [0.0, 5.8, 16.55], [2.05, 8.73, 16.51], [0.01, 8.66, 16.4], [2.04, 10.14, 17.78], [2.01, 8.06, 31.67], [4.05, 5.81, 31.39], [4.05, 9.12, 30.86], [2.01, 5.18, 29.11], [2.02, 8.37, 28.4], [4.05, 5.77, 27.93], [4.05, 7.51, 26.17], [2.01, 4.95, 25.6], [2.01, 8.16, 25.04], [4.05, 4.12, 23.25], [4.06, 7.26, 22.78], [2.01, 4.65, 22.02], [2.0, 6.48, 20.38], [4.07, 3.86, 19.51], [4.04, 7.46, 19.52], [4.05, 2.28, 31.67], [2.01, 0.03, 31.39], [2.01, 3.34, 30.86], [4.05, 10.96, 29.11], [4.06, 2.59, 28.4], [2.01, 11.55, 27.93], [2.01, 1.73, 26.17], [4.05, 10.73, 25.6], [4.05, 2.38, 25.04], [2.01, 9.9, 23.34], [2.02, 1.57, 22.69], [4.05, 10.65, 22.31], [4.06, 0.72, 20.39], [2.01, 9.73, 20.02], [2.02, 1.44, 19.23]], "relaxed_positions_A": [[2.04, 1.56, 6.73], [4.09, 2.95, 7.81], [2.04, 0.18, 7.93], [0.0, 11.55, 7.97], [2.04, 4.27, 9.34], [2.04, 1.36, 9.5], [4.08, 11.53, 10.82], [2.04, 2.89, 10.83], [0.0, 2.89, 10.83], [2.04, 1.44, 12.29], [2.04, 4.34, 12.29], [4.09, 2.86, 13.82], [2.04, 0.02, 13.73], [4.09, 0.03, 13.73], [2.04, 4.27, 15.14], [2.04, 1.39, 15.28], [4.08, 11.57, 16.76], [2.04, 2.9, 16.81], [4.08, 2.88, 16.79], [2.04, 4.47, 17.94], [2.04, 7.34, 6.73], [4.09, 8.73, 7.81], [2.04, 5.96, 7.93], [0.0, 5.77, 7.97], [2.04, 10.05, 9.34], [2.04, 7.14, 9.5], [4.08, 5.75, 10.82], [2.04, 8.67, 10.83], [0.0, 8.67, 10.83], [2.04, 7.22, 12.29], [2.04, 10.12, 12.29], [0.0, 8.66, 13.65], [2.04, 5.72, 13.72], [-0.0, 5.76, 13.72], [2.05, 10.02, 15.02], [2.04, 7.11, 15.23], [0.0, 5.79, 16.56], [2.05, 8.73, 16.46], [0.0, 8.62, 16.35], [2.03, 10.11, 17.74], [2.02, 8.07, 31.73], [4.06, 5.82, 31.45], [4.06, 9.13, 30.92], [2.01, 5.19, 29.18], [2.02, 8.38, 28.46], [4.06, 5.78, 27.99], [4.06, 7.53, 26.23], [2.02, 4.96, 25.66], [2.02, 8.17, 25.1], [4.06, 4.0, 23.24], [4.06, 7.26, 22.78], [2.01, 4.72, 22.18], [2.01, 6.44, 20.42], [4.06, 3.85, 19.59], [4.05, 7.46, 19.54], [4.06, 2.29, 31.73], [2.02, 0.04, 31.45], [2.02, 3.35, 30.92], [4.06, 10.97, 29.18], [4.07, 2.6, 28.46], [2.01, 11.56, 27.99], [2.01, 1.75, 26.23], [4.06, 10.74, 25.66], [4.06, 2.39, 25.1], [2.02, 9.85, 23.34], [2.02, 1.52, 22.71], [4.06, 10.62, 22.32], [4.07, 0.71, 20.41], [2.01, 9.68, 19.99], [2.02, 1.42, 19.25]], "largest_force_eV_per_A": 0.025}, "run_times": ["structure search with the learned potential PET-MAD and D3 (70 atoms): 135 s on 16 vCPUs (Intel Xeon).", "r²SCAN+rVV10 relaxation of a slab in our DFT code, 3 runs (30 to 70 atoms): 55 to 235 s each on 16 vCPUs (Intel Xeon).", "r²SCAN+rVV10 single point of a slab in our DFT code, 3 runs (30 to 70 atoms): 43 to 182 s each on 16 vCPUs (Intel Xeon)."]}